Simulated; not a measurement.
{"formula": "MgNiNpO6", "space_group": "C2/c", "property": "magnetic ground state among collinear orders", "method": {"name": "r²SCAN+U (U = 2.4 eV on Ni)", "program": "dft", "known_error": "On oxides and halides with a U in our tests, it told rightly whether a magnet has a net moment or is an antiferromagnet in 158 of 184, missed measured ordered moments by 0.3 μB on average, and gave an order to 10 of 11 that really have none."}, "notes": ["The moments are spins alone, and a site's is that within a sphere whose radius is about 0.4 of its atom's shortest bond.", "A label such as O3 counts that element's sites, in the structure's order.", "The values with spin–orbit coupling rest on a further run, with no atom moved and the spins started along c. All the others leave it out.", "In our tests on oxides, the gap in r²SCAN with a U missed measured ones by 0.5 eV on average, and was about as often too wide as too narrow.", "With spin–orbit coupling a gap in r²SCAN+U is usually too narrow, so it needn't be nearer the real one than the gap without."], "caution": "Some of these results are doubtful; see the notes after them.", "values": {"magnetic_order": "antiferromagnetic", "kind_of_order_is_decided_in_this_method": false, "net_moment_μB_per_formula_unit": 0.0, "site_moments_μB": {"Ni": [0.97, -0.97], "O3": [0.06, -0.06], "O2": [0.04, -0.04], "O1": [0.04, -0.04]}, "with_spin_orbit": {"sizes_of_spin_moments_μB": {"Ni": 0.98}}, "without_it_on_the_same_k_points": {"sizes_of_spin_moments_μB": {"Ni": 0.97}}, "list_of_orders_from_another_structure_or_filling": [{"order": "parallel spins (1.2 μB on Ni)", "energy_meV_per_magnetic_atom": 0}, {"order": "spins opposed in none of the Ni–Ni pairs at 5.09 Å and half at 5.42 Å (1.2 μB on Ni)", "energy_meV_per_magnetic_atom": 7.8}, {"order": "the ground state's order (spins opposed in none of the Ni–Ni pairs at 5.09 Å and all at 5.42 Å)", "energy_meV_per_magnetic_atom": 14.6}, {"order": "spins opposed in 2/3 of the Ni–Ni pairs at 5.09 Å and half at 5.42 Å", "energy_meV_per_magnetic_atom": 22}]}, "structure": {"cell": {"a": 5.237, "b": 8.618, "c": 9.088, "beta": 91.67}, "sites": [["Mg", "4a", 0, 0, 0], ["Ni", "4e", 0, 0.3261, 0.25], ["Np", "4e", 0, 0.6654, 0.25], ["O", "8f", 0.148, 0.489, 0.3677], ["O", "8f", 0.1608, 0.1711, 0.3635], ["O", "8f", 0.163, 0.1728, 0.8708]], "relaxed_in": "r²SCAN+U (U = 2.4 eV on Ni)", "starting_structure": "a calculated one from the Alexandria database"}, "ground_state": {"method": "r²SCAN+U", "program": "dft", "energy_above_hull_meV_per_atom": 122}, "notes_on_the_results": {"notes": ["By their coarse meshes of k-points, the list's energies can be several meV off.", "The runs in the list of orders had another structure, spin state or filling of the orbitals than the ground state, so their energies don't measure the coupling of its spins.", "The crystal's relaxation began in space group P-31c with 18 atoms in the primitive cell, and didn't keep that symmetry.", "The magnetic order is undecided, since the lowest states are too close to rank with confidence. One of them has a net moment of 1.0 μB per formula unit, and the values are for another. Spins are parallel out to 5.24 Å, and opposed in all of the Ni–Ni pairs at 5.34 Å and in all at 5.44 Å. The spins form alternating (001) layers, 4.5 Å apart.", "This is the lowest state found from nine collinear starts. The list's distances and energies, per Ni, are from rougher runs with fewer k-points, on the structure to which parallel spins first relaxed. With the two compared states relaxed and with the full k-points, this state lies within 0.1 meV per Ni of parallel spins. The gap depends on the order: in r²SCAN+U and on the same k-points, another state, with a net moment of 1.0 μB per formula unit, has a gap that is 0.16 eV narrower. The list leaves out further states, from +23 up.", "This order ends lower than in the list, after a relaxation that strains the crystal by up to 3.4% and shifts atoms by up to 0.09 Å.", "Parallel spins gain 196 meV per Ni on leaving the crystal's symmetry, under which the electrons share a degenerate level's orbitals equally. That comes from filling some of those orbitals rather than others, together with the distortion, and mostly from the filling if the atoms hardly move. The comparison of the orders allows for it.", "The electrons with a U may settle in several states, and this is the lowest that a search found in this cell."]}}